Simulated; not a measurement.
{"formula": "Cs3Rb(SeO3)2", "space_group": "P-3m1", "property": "orbital make-up of the electronic states", "method": {"name": "r²SCAN+rVV10, with Löwdin's projections of the states", "program": "our DFT code", "known_error": "In our tests on 61 crystals, our DFT code and VASP agreed within 0.05 eV on a centre and 1 point on a share nine times in ten, but another choice of orbitals often changes a share by 10 to 60% of itself, and typically moves a centre by 0.1 eV, or by 0.3 for an early metal's d and 0.7 for a metal's p."}, "notes": ["Our DFT code projects the states on free atoms' orbitals, made orthogonal by Löwdin's method, and our own script averages over energy, so counts and shares are approximate.", "A shell's centre is the mean energy of the middle 80% of its filled states, over all its element's atoms, and its marks are the means around their 10% and 90% points. Its count includes its share of the bonds, so a formally empty shell has one too.", "What a shell has below the lowest energy that is counted, as in the 2s bands of N, O and F, is left out, so its count can be short.", "Energies are from the valence-band top, and states are counted down to −12 eV, or −17 for Cs 5p and Rb 4p. A shell may have gaps between its marks, so its centre is a mean and needn't be a level. Weight in a distant band can pull a mark far out, and the centre too.", "The shares of the highest filled and the lowest empty state are means over any states that are degenerate with them. Those within 0.3 eV can differ, since a flatter band nearby can outweigh that state.", "The empty d shell of Cs isn't projected on, so the other atoms' shares take in part of that weight.", "These states are calculated without spin–orbit coupling, which would split Cs 5p, Rb 4p and Se 4p.", "The remaining notes are on the crystal's structure and ground state.", "The gap in r²SCAN+rVV10 is typically 20 to 30% too narrow, by our tests."], "caution": "Some of these results are doubtful; see the notes after them.", "values": {"filled_shells": {"Cs 5p": {"electrons_per_atom": 5.9, "centre_eV": -6.82, "lower_mark_eV": -7.1, "upper_mark_eV": -6.2}, "Rb 4p": {"electrons_per_atom": 5.9, "centre_eV": -9.01, "lower_mark_eV": -9.6, "upper_mark_eV": -8.1}, "Se 4p": {"electrons_per_atom": 2.2, "centre_eV": -4.33, "lower_mark_eV": -6.3, "upper_mark_eV": -1.5}, "O 2p": {"electrons_per_atom": 5.0, "centre_eV": -1.93, "lower_mark_eV": -5.4, "upper_mark_eV": -0.4}}, "shares_within_0.3_eV_of_the_valence_band_top_percent": {"O 2p": 72, "Se 4p": 11, "the rest": 17}, "shares_within_0.3_eV_of_the_conduction_band_bottom_percent": {"Se 4p": 30, "O 2p": 19, "the rest": 51}, "shares_of_the_highest_filled_state_percent": {"O 2p": 71, "Se 4p": 13, "the rest": 16}, "shares_of_the_lowest_empty_state_percent": {"Se 4p": 28, "O 2p": 19, "the rest": 53}}, "structure": {"cell": {"a": 6.447, "c": 7.745}, "sites": [["Cs", "1a", 0, 0, 0], ["Cs", "2d", "1/3", "2/3", 0.3447], ["Rb", "1b", 0, 0, 0.5], ["Se", "2d", "1/3", "2/3", 0.8143], ["O", "6i", 0.1959, 0.8041, 0.7212]], "relaxed_in": "r²SCAN+rVV10", "starting_structure": "a calculated one from the Alexandria database"}, "ground_state": {"method": "r²SCAN+rVV10", "program": "our DFT code", "energy_above_hull_meV_per_atom": 0, "magnetic_order": "none"}, "notes_on_the_results": {"notes": ["The highest energy at which Cs 5p holds most of the states is −6.49 eV, and the next band begins 1.55 eV above that. The highest energy at which Rb 4p holds most of the states is −8.59 eV, and the next band begins 1.30 eV above that.", "The rest of the states lies in shells that aren't named, such as most elements' outer s, or in no orbital, as between the atoms. At the conduction-band bottom it is so large that the named shells are a poor description. Most metals' empty p shells aren't projected on, so their neighbours' counts and shares take in part of that weight."]}, "run_times": {"this_property": ["Our DFT code, r²SCAN+rVV10 single point with density of states (12 atoms, 100 k-points, 700-point k-mesh for the density of states): 24 s on 16 vCPUs (Intel Xeon)."]}}